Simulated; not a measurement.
{"formula": "Cs4Zn3F10", "space_group": "Cmce", "property": "elastic stiffness", "method": {"name": "r²SCAN, from the stresses under strains of about 1% with the atoms relaxed, at 0 K", "program": "dft", "known_error": "In our tests of r²SCAN on semiconductors and insulators without moments, the bulk modulus was typically 6% from the measured one (167 crystals), and the shear modulus 4%, mostly too high (57)."}, "notes": ["The constants are the independent ones, in Voigt's notation, with x along a and y in the plane of a and b.", "The first three moduli are a polycrystal's, as Hill's means of Reuss's and Voigt's bounds, and they give the sound speeds and the Debye temperature. The hydrostatic bulk modulus is a single crystal's, in the limit of zero pressure. The minimum conductivity is Cahill's estimate of what vibrations alone would carry in the same solid fully disordered, at high temperature, and isn't the crystal's.", "An elastically stable crystal can still have unstable vibrations.", "The remaining notes are on the crystal's structure and ground state.", "The gap of a halide in r²SCAN is typically 25 to 35% too narrow, by our tests."], "values": {"bulk_modulus_GPa": 38.5, "shear_modulus_GPa": 16.1, "young_modulus_GPa": 42.5, "poisson_ratio": 0.32, "elastically_stable": true, "elastic_constants_GPa": {"C11": 63.6, "C12": 27.8, "C13": 24.1, "C22": 61.4, "C23": 28.7, "C33": 60.6, "C44": 15.0, "C55": 17.2, "C66": 13.9}, "density_g_per_cm3": 4.91, "hydrostatic_bulk_modulus_GPa": 38.5, "bulk_modulus_bounds_GPa": [38.5, 38.5], "shear_modulus_bounds_GPa": [16.1, 16.2], "universal_anisotropy_index": 0.05, "bulk_over_shear_modulus": 2.39, "young_moduli_along_x_y_z_GPa": [48.4, 42.8, 44.8], "linear_compressibilities_along_x_y_z_per_TPa": [8.72, 8.02, 9.24], "longitudinal_sound_speed_km_per_s": 3.5, "transverse_sound_speed_km_per_s": 1.81, "mean_sound_speed_km_per_s": 2.03, "debye_temperature_K": 229, "minimum_lattice_thermal_conductivity_W_per_m_K": 0.57}, "structure": {"cell": {"a": 6.199, "b": 14.524, "c": 13.796}, "sites": [["Cs", "8f", 0, 0.0446, 0.3612], ["Cs", "8f", 0, 0.2442, 0.1091], ["Zn", "4a", 0, 0, 0], ["Zn", "8f", 0, 0.1208, 0.8444], ["F", "8e", 0.25, 0.3873, 0.25], ["F", "8f", 0, 0.0247, 0.145], ["F", "8f", 0, 0.2467, 0.352], ["F", "16g", 0.2143, 0.0995, 0.9626]], "relaxed_in": "r²SCAN", "starting_structure": "a measured one from the Crystallography Open Database"}, "ground_state": {"method": "r²SCAN", "program": "dft", "energy_above_hull_meV_per_atom": 0, "magnetic_order": "none"}, "run_times": {"this_property": ["r²SCAN relaxation in a fixed cell for the elastic constants, 7 runs (34 atoms, 40 k-points): from 15 s (2 steps) to 76 s (5 steps) on 16 vCPUs, summing to 5.9 min."]}}